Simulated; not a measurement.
{"formula": "Mn3PtO8", "space_group": "R-3m", "property": "lattice thermal conductivity", "of": {"temperature_K": 600}, "method": {"name": "the phonons' Boltzmann equation with three-phonon, four-phonon and isotope scattering but none by spins, and wave-like tunnelling between branches, on forces from r²SCAN+U+rVV10", "program": "The DFT code, phono3py 4.13 and FourPhonon 1.3, with our own scripts for the force constants", "known_error": "In our test of r²SCAN+rVV10 near 300 K on 14 crystals of layers or chains, and none of molecules, it was typically a factor of 1.4 from the measured value, and mostly too high. None of those was a metal or a magnet, or held hydrogen."}, "notes": ["The conductivity is a mean over directions, for the perfect lattice as it is at 0 K, whether or not that survives to this temperature.", "The force constants were fitted to the forces in 90 randomly displaced supercells, with Born charges found by perturbation theory with PBEsol+U, on the crystal as relaxed in that, with a U of 3.9 eV on Mn.", "Across weak bonds the value is the least sure: in three layered crystals, other random supercells moved it by 11 to 24%, and the ratio of the best direction to the worst by up to 37%.", "The forces are those of the ferromagnetic state that was calculated, at 0 K. Heat that the spins carry is left out, and so is their scattering of phonons. That scattering would lower the lattice's part, above all where the spins are disordered. In our test at 300 K, MnF₂, MnO and MnTe, and NiO and Fe₂O₃ with a U, came out at 0.7 to 1.4 times their measured conductivities, but Cr₂O₃ at 3.4 times.", "The strongest bonds set the cubic forces' share, which says little of a loosely held atom.", "The carriers' medians are weighted by the heat that each mode carries, and that of the free path needn't be the product of the other two. These medians follow whichever modes still carry the heat, so more scattering can raise them.", "The carriers' speed along a direction is only its part that way, and the figures that name no direction are of the mean.", "Branches are counted from the lowest at each wavevector.", "The phonons' mesh has 729 wavevectors, and a listed mode's share of the heat is that of all its equivalent wavevectors together. The modes nearest Γ also stand for the longer waves that the mesh misses, so their shares, and those of the lowest frequencies, depend on the mesh.", "Tunnelling between branches is in the conductivity, and is left out of the shares of the heat and of the medians.", "The crystal is taken as perfectly ordered, and any mixing of its elements on one kind of site, as in a solid solution, would usually lower the conductivity, and greatly if their masses differ widely.", "An element's sites are numbered in the order in which the structure lists them.", "The heat capacity and the diffusivity too are the vibrations' alone.", "Wavevectors q are in the reciprocal axes of the conventional cell.", "The values leave out spin–orbit coupling.", "The remaining notes are on the crystal's structure and ground state.", "In our tests on oxides, the gap in r²SCAN with a U missed measured ones by 0.5 eV on average, and was about as often too wide as too narrow.", "With spin–orbit coupling a gap in r²SCAN+U+rVV10 is usually too narrow, so it needn't be nearer the real one than the gap without.", "r²SCAN+U+rVV10 can choose the wrong magnetic order, or give one to a crystal that really has none."], "caution": "The crystal's structure or ground state is in some doubt; see the notes after the results.", "values": {"conductivity_W_per_m_K": 25, "conductivity_by_axis_W_per_m_K": {"a": 36, "b": 36, "c": 2.3}, "isotopically_pure_conductivity_W_per_m_K": 25, "conductivity_in_100_nm_grains_W_per_m_K": 15, "conductivity_by_axis_within_one_100_nm_grain_W_per_m_K": {"a": 22, "b": 22, "c": 1.5}, "frequency_below_which_heat_is_carried_in_100_nm_grains_cm-1": {"50%": 112, "90%": 311}, "percent_of_heat_by_the_lowest_three_branches_in_100_nm_grains": 62, "lattice_thermal_diffusivity_mm2_per_s": 7.2, "isochoric_heat_capacity_MJ_per_m3_K": 3.46, "heat_carriers": {"median_free_path_nm": 57, "median_speed_km_per_s": 4.1, "median_lifetime_ps": 12, "percent_of_heat_capacity_that_carries_half_the_heat": 1.9}, "heat_carriers_along_the_best_direction": {"median_speed_km_per_s": 3.4, "median_lifetime_ps": 12, "percent_of_heat_capacity_that_carries_half_the_heat": 1.2}, "heat_carriers_along_the_worst_direction": {"median_speed_km_per_s": 1.5, "median_lifetime_ps": 21, "percent_of_heat_capacity_that_carries_half_the_heat": 0.24}, "frequency_below_which_heat_is_carried_cm-1": {"50%": 92, "90%": 248}, "percent_of_heat_by_frequency_cm-1": {"0 to 50": 16, "50 to 100": 42, "100 to 150": 19, "150 to 200": 9, "200 to 250": 5, "250 to 300": 2, "300 to 350": 3, "over 350": 4}, "percent_of_heat_by_branch": {"1": 16, "2": 26, "3": 32, "4": 6, "5": 3, "6": 2, "7 to 36": 15}, "modes_that_carry_the_most_heat": [{"branch": 3, "at": "q = (1/9, 0, 0)", "equivalent_wavevectors": 6, "frequency_cm-1": 54, "speed_km_per_s": 7.3, "lifetime_ps": 42, "percent_of_heat": 3.9}, {"branch": 3, "at": "q = (1/9, 0, 1/3)", "equivalent_wavevectors": 6, "frequency_cm-1": 57, "speed_km_per_s": 7.0, "lifetime_ps": 35, "percent_of_heat": 3.1}, {"branch": 3, "at": "q = (0, 1/9, 1/3)", "equivalent_wavevectors": 6, "frequency_cm-1": 55, "speed_km_per_s": 7.0, "lifetime_ps": 33, "percent_of_heat": 2.9}, {"branch": 2, "at": "q = (1/9, 0, 0)", "equivalent_wavevectors": 6, "frequency_cm-1": 34, "speed_km_per_s": 4.6, "lifetime_ps": 74, "percent_of_heat": 2.8}, {"branch": 2, "at": "q = (0, 1/9, 1/3)", "equivalent_wavevectors": 6, "frequency_cm-1": 37, "speed_km_per_s": 4.4, "lifetime_ps": 58, "percent_of_heat": 2.1}, {"branch": 3, "at": "q = (1/9, 1/9, 1/3)", "equivalent_wavevectors": 12, "frequency_cm-1": 93, "speed_km_per_s": 6.7, "lifetime_ps": 15, "percent_of_heat": 1.9}, {"branch": 2, "at": "q = (1/9, 0, 1/3)", "equivalent_wavevectors": 6, "frequency_cm-1": 35, "speed_km_per_s": 4.4, "lifetime_ps": 53, "percent_of_heat": 1.9}, {"branch": 3, "at": "q = (1/9, 1/9, 2/3)", "equivalent_wavevectors": 12, "frequency_cm-1": 95, "speed_km_per_s": 6.4, "lifetime_ps": 12, "percent_of_heat": 1.4}], "heat_capacity_weighted_anharmonic_linewidth_percent_of_frequency": 0.84, "cubic_forces_at_classical_thermal_displacements_percent_of_harmonic": 19, "four_phonon_percent_of_heat_carrying_phonons_scattering": 6, "tunnelling_percent_of_conductivity": 2}, "structure": {"cell": {"a": 5.857, "c": 13.121}, "sites": [["Mn", "9d", 0.5, 0, 0.5], ["Pt", "3b", 0, 0, 0.5], ["O", "6c", 0, 0, 0.2385], ["O", "18h", 0.1597, 0.8403, 0.0939]], "relaxed_in": "r²SCAN+U+rVV10 (U = 1.7 eV on Mn)", "starting_structure": "a calculated one from the Alexandria database"}, "ground_state": {"method": "r²SCAN+U+rVV10", "program": "dft", "energy_above_hull_meV_per_atom": 98, "magnetic_order": "ferromagnetic", "kind_of_order_is_decided_in_this_method": false}, "notes_on_the_results": {"notes": ["The conductivity would be 8% higher without four-phonon scattering, and 9% lower in the relaxation-time approximation.", "Our own correction for the longest sound waves, which phono3py's mesh samples poorly, gives 8% of the conductivity.", "The grains' walls are taken to scatter every phonon. The conductivity in grains includes 0.49 W/(m K) of tunnelling, which was calculated again with the walls' scattering added to the modes' widths. The values by axis within one grain include tunnelling.", "By the fitted force constants, the lowest optical mode at Γ is 158 cm⁻¹, moving the atoms mostly along c, with 50% of its kinetic energy on Pt, 32% on Mn and 18% on O; and the lowest mode of the waves that double the cell, at q = (0, 0, 3/2), is 36 cm⁻¹, moving the atoms mostly perpendicular to c, with 41% of its kinetic energy on Pt, 34% on Mn and 25% on O (19% on O2). Under 40 cm⁻¹ the fit can be off by tens of cm⁻¹, and can hide a weak instability. A mode can be low because its atoms are heavy, so these shares needn't show which atom is held most loosely.", "A separate calculation of its harmonic spectrum, by frozen waves, found no imaginary mode at its own wavevectors.", "The remaining notes are on the crystal's structure and ground state.", "The magnetic order is undecided, since the lowest states are too close to rank with confidence.", "The gap depends on the order: in r²SCAN+U+rVV10 and on the same k-points, another state, with opposed spins and no net moment, has a gap that is 0.33 eV wider."]}, "run_times": {"this_property": ["Drawing of randomly displaced supercells: 2 s on 4 vCPUs (AMD EPYC).", "r²SCAN+U+rVV10 single point, 94 runs (spin-polarised): from 10 s (48 atoms, 2×2×2 k-mesh) to 56 s (60 atoms, 25 k-points) on 16 vCPUs, summing to 35 min.", "PBEsol+U single point (12 atoms, 4×4×4 k-mesh, spin-polarised): 8 s on 4 vCPUs (AMD EPYC).", "PBEsol+U relaxation, 2 runs (12 atoms, spin-polarised): 11 s (5×5×5 k-mesh, 2 steps) and 24 s (175 k-points, 10 steps) on 4 vCPUs (AMD EPYC).", "PBEsol+U relaxation (12 atoms, 320 k-points, spin-polarised, 2 steps): 6 s on 16 vCPUs (AMD EPYC).", "PBEsol+U single point with band energies, 3 runs (12 atoms, 320 k-points, spin-polarised): from 17 s (bands at 26 k-points) to 20 s (bands at 28 k-points) on 4 vCPUs (AMD EPYC), summing to 56 s.", "PBEsol+U DFPT permittivity and Born charges with their ground state (12 atoms, 196 k-points, further k-points of its own for the field's response, spin-polarised): 30 s on 16 vCPUs (AMD EPYC).", "phono3py and FourPhonon, phonon Boltzmann transport with three-phonon scattering and randomly sampled four-phonon processes, after a fit of force constants to given forces (12 atoms, 729 three-phonon q-points): 3.8 min on 16 vCPUs (AMD EPYC).", "Together these used 11 vCPU-hours."]}}